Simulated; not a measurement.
{"material": "amorphous SiO₂/largely crystalline HfO₂ with an oxide layer of 50% Dy and 50% Gd", "family": "dipole layers between amorphous silica and largely crystalline hafnia", "design": {"dopant": "Dy", "codopant": "Gd", "share": 50}, "added_cations_1e14_per_cm2": {"Dy": 3.63, "Gd": 3.63}, "method": "Learned potentials made this structure. NEP89 quenched the two films, and PET-MAD relaxed them, and then, with every mass set to 25 u, melted the middle of the stack at 5000 K, held it at 3200 K for 4.5 ps, cooled it to 1400 K in 9 ps and then to 100 K, and relaxed it. r²SCAN in VASP at 420 eV (PAW, Γ point, dipole correction) then relaxed it for up to 12 steps, towards 0.12 eV/Å. Atoms tagged 0 stayed where the potentials put them, and those tagged 2 moved as one body. A threshold shift is the vacuum step of a blank, which is the same stack with a layer of HfO₂, less this stack's. The learned potential is poor for open 4f shells, so it melted Y in place of Dy, and only the DFT relaxation tells the two apart. There Dy is trivalent, with its 4f electrons held in the core, so their levels are left out of the gap. The learned potential is poor for open 4f shells, so it melted Y in place of Gd, and only the DFT relaxation tells the two apart. There Gd is trivalent, with its 4f electrons held in the core, so their levels are left out of the gap. Our DFT code has no PAW file of Eu, Gd or Yb with 4f in the core, so VASP calculated these cells. The undoped ones are our DFT code's.", "check_against_measurements": "This method missed its check: for six elements, differences between mean shifts were 0.32 V off, where 0.25 was allowed and predicting no change gives 0.44. That supports a large change's direction, and not its size. The other quantities are unchecked. Measured with Dy alone, in other stacks: about −0.25 V from a 1 nm cap, of which an unknown share reached the interface (Van Elshocht et al., Journal of Vacuum Science and Technology B 27, 209, 2009). Measured with Gd alone, in other stacks: about −0.35 V from a cap of unknown dose, though +0.11 V without the gate's silicon overlayer (Caraveo-Frescas et al., Applied Physics Letters, 2012).", "limits": "There is no silicon channel, gate metal or fixed charge, and the layer was put at the interface by hand. The potentials have no explicit long-range electrostatics. PET-MAD's energies favour large dipoles more than r²SCAN's do, so it probably exaggerates differences between layers. The slab's free faces can set its gap. The melt's height is fixed by an assumed volume for each oxide, which the added thickness mostly repeats.", "note": "This is one small glass. Its step scatters from glass to glass by 0.6 to 1.2 V, depending on the layer, so only the mean of many is a prediction. A state's shares are of its weight inside VASP's PAW spheres, and another division would give other shares.", "caution": "Some of these results are doubtful; see the notes after them.", "zero_of_the_shifts": "The blank only adds HfO₂ to HfO₂, which should shift nothing, yet its vacuum step lies 0.26 ± 0.05 V from that of the stack with no layer, for an unknown cause. So the zero of these shifts is unsure by about that much, and those from the blank were mostly more negative than the measured ones.", "threshold_shift_of_all_cells_V": {"mean": -0.397, "standard_error": 0.07, "cells": 128, "mean_from_the_stack_with_no_layer": -0.133}, "r2SCAN": {"vacuum_step_hafnia_less_silica_eV": -1.173, "slab_gap_eV": 4.454, "highest_filled_state_shares": {"Si": 0.0, "O": 0.94, "Hf": 0.05, "Dy": 0.01, "Gd": 0.0}, "lowest_empty_state_shares": {"Si": 0.07, "O": 0.32, "Hf": 0.13, "Dy": 0.1, "Gd": 0.37}, "threshold_shift_V": 0.322, "largest_force_left_eV_per_angstrom": 0.184, "dopants": {"Dy": {"effective_coordination_number": 5.57, "oxygen_bond_angstrom": 2.248, "share_of_its_oxygens_on_Si": 0.48, "share_of_its_oxygens_on_Hf": 0.62}, "Gd": {"effective_coordination_number": 4.84, "oxygen_bond_angstrom": 2.241, "share_of_its_oxygens_on_Si": 0.45, "share_of_its_oxygens_on_Hf": 0.65}}, "Si_O_Si_bridges": 38, "oxygens_on_one_Si": 19, "O_O_bonds": 0}, "structure_from_the_learned_potentials": {"cell_angstrom": [10.5, 10.5, 29.0], "elements": "Si O Si O O O O O O Si O O O O Si Si O Si O Si O O O O Si O Si Si O O Si O O Si Si Si O O O Si O Si O O O Si Si Si Si O O O O O O O O O O O Si Si O O Si O O Si O O O O O O O Hf Hf O O Hf O O O Hf O O Hf O Hf O O Hf O Hf O O Hf Hf O O Hf O O Hf O O O O Hf Hf Hf O O O O O Hf O Hf O O O O O O O O Hf Hf O O O Hf Hf Hf O O O O O O Hf Hf O O Dy O O Dy O O O Dy O O Dy Gd Gd Gd O Gd O O O", "tags": "00010100001101010001111001111001111101100101001000011001000111011110001111212111112121212121211111221211212122221112212222211211122122121222122211111111111111111111", "positions_angstrom": [[9.522, 5.212, 6.323], [1.116, 10.161, 7.534], [8.882, 2.516, 6.316], [1.587, 8.409, 9.543], [2.77, 6.05, 5.491], [9.784, 2.54, 11.689], [8.828, 3.955, 5.54], [6.67, 3.954, 8.889], [2.35, 8.626, 5.609], [1.227, 9.735, 5.944], [1.891, 6.839, 12.036], [8.523, 5.028, 12.615], [7.623, 1.512, 6.049], [4.239, 8.384, 9.865], [9.323, 7.994, 6.263], [3.448, 4.552, 9.055], [2.025, 3.406, 5.228], [4.542, 7.228, 8.774], [2.175, 1.933, 7.279], [2.871, 9.306, 10.048], [9.06, 8.882, 12.649], [0.64, 1.454, 9.584], [0.324, 0.254, 12.031], [5.944, 7.46, 7.955], [6.15, 8.318, 6.575], [2.865, 9.684, 11.596], [3.013, 7.657, 16.69], [0.017, 8.073, 9.288], [2.931, 0.197, 9.189], [8.635, 5.38, 7.691], [1.447, 2.0, 5.822], [0.791, 8.779, 13.883], [5.884, 2.017, 10.903], [8.037, 5.566, 14.179], [9.504, 4.132, 11.587], [0.628, 1.642, 11.25], [1.71, 0.561, 5.101], [4.197, 3.17, 9.378], [9.658, 0.298, 14.414], [3.375, 7.465, 6.059], [9.518, 6.581, 5.481], [10.201, 9.851, 13.203], [7.717, 8.217, 6.155], [4.514, 5.748, 9.353], [3.365, 7.484, 7.684], [2.111, 4.739, 6.204], [2.024, 5.264, 11.606], [8.258, 4.146, 8.666], [6.875, 0.624, 7.216], [3.033, 4.495, 7.5], [9.944, 7.774, 7.769], [0.007, 9.033, 18.061], [0.445, 4.829, 11.951], [5.924, 9.937, 6.668], [8.842, 2.826, 7.914], [9.775, 9.493, 9.733], [4.935, 7.755, 5.604], [0.576, 4.932, 6.703], [10.242, 9.147, 5.575], [9.997, 6.99, 10.313], [8.324, 10.01, 9.562], [5.739, 2.634, 9.414], [5.98, 1.523, 8.208], [7.248, 10.068, 10.649], [8.332, 0.079, 15.315], [8.948, 4.364, 10.104], [1.588, 6.967, 16.373], [1.67, 0.915, 8.431], [10.326, 1.927, 5.944], [8.086, 10.448, 8.061], [2.008, 2.261, 11.685], [2.19, 4.88, 10.025], [6.887, 6.202, 18.097], [8.596, 9.434, 16.451], [1.462, 4.62, 23.894], [1.506, 10.309, 18.632], [8.467, 6.066, 22.364], [1.518, 1.056, 20.247], [2.663, 2.383, 14.751], [10.221, 7.676, 19.717], [7.126, 10.009, 14.395], [2.893, 9.141, 17.426], [6.71, 2.23, 21.888], [8.719, 10.407, 18.37], [1.455, 2.177, 23.832], [1.467, 3.579, 19.969], [3.21, 3.473, 23.471], [1.45, 6.362, 20.067], [6.712, 3.48, 23.475], [10.07, 3.835, 18.155], [4.965, 9.871, 23.891], [3.222, 2.506, 19.792], [10.208, 7.472, 21.874], [5.899, 8.379, 14.916], [8.396, 3.578, 20.114], [8.517, 8.88, 19.615], [3.516, 2.484, 16.429], [8.411, 4.937, 18.626], [6.715, 10.2, 22.078], [8.468, 9.878, 23.889], [6.689, 2.291, 19.721], [3.215, 4.944, 22.079], [9.906, 6.461, 18.042], [6.511, 2.715, 15.563], [10.211, 10.199, 22.067], [4.992, 3.537, 19.779], [3.21, 2.223, 21.883], [8.587, 6.294, 20.23], [4.965, 0.814, 22.369], [10.215, 8.726, 23.457], [1.462, 0.811, 22.356], [10.203, 2.226, 21.877], [7.653, 4.263, 15.016], [3.075, 1.141, 18.113], [1.607, 8.859, 19.99], [8.463, 2.184, 23.84], [4.965, 6.062, 22.368], [9.402, 6.354, 14.625], [3.216, 8.725, 23.461], [6.725, 7.478, 21.882], [3.218, 7.471, 21.878], [3.217, 10.196, 22.07], [4.959, 4.623, 23.899], [3.882, 7.721, 15.313], [4.914, 3.893, 16.086], [1.464, 7.43, 23.827], [4.885, 1.077, 20.143], [3.296, 7.618, 19.826], [10.221, 2.527, 19.773], [8.474, 7.434, 23.839], [6.714, 4.95, 22.085], [6.784, 0.556, 18.473], [8.462, 0.818, 22.362], [1.464, 6.057, 22.36], [4.94, 10.365, 18.003], [4.958, 2.18, 23.845], [5.736, 8.975, 16.827], [4.97, 7.43, 23.837], [8.464, 4.628, 23.896], [10.213, 4.944, 22.075], [4.852, 6.32, 20.222], [6.72, 8.728, 23.467], [10.21, 3.474, 23.467], [1.466, 9.871, 23.882], [5.78, 2.071, 13.814], [5.111, 4.939, 18.107], [3.042, 3.764, 17.949], [7.997, 1.428, 16.102], [2.903, 8.355, 13.207], [10.389, 1.076, 18.258], [4.994, 9.161, 13.332], [6.866, 6.719, 14.288], [1.33, 5.094, 18.267], [3.22, 4.714, 12.499], [8.57, 1.079, 20.16], [10.153, 7.038, 12.436], [6.242, 0.329, 12.439], [6.652, 7.675, 19.674], [3.668, 2.721, 12.876], [3.528, 6.67, 17.922], [10.1, 7.734, 16.183], [5.102, 1.279, 16.47], [4.76, 8.922, 19.488], [6.957, 3.474, 17.985]]}, "structure_after_r2SCAN": {"cell_angstrom": [10.5, 10.5, 29.0], "elements": "Si O Si O O O O O O Si O O O O Si Si O Si O Si O O O O Si O Si Si O O Si O O Si Si Si O O O Si O Si O O O Si Si Si Si O O O O O O O O O O O Si Si O O Si O O Si O O O O O O O Hf Hf O O Hf O O O Hf O O Hf O Hf O O Hf O Hf O O Hf Hf O O Hf O O Hf O O O O Hf Hf Hf O O O O O Hf O Hf O O O O O O O O Hf Hf O O O Hf Hf Hf O O O O O O Hf Hf O O Dy O O Dy O O O Dy O O Dy Gd Gd Gd O Gd O O O", "tags": "00010100001101010001111001111001111101100101001000011001000111011110001111212111112121212121211111221211212122221112212222211211122122121222122211111111111111111111", "positions_angstrom": [[9.522, 5.212, 6.323], [1.116, 10.161, 7.534], [8.882, 2.516, 6.316], [1.627, 8.425, 9.567], [2.77, 6.05, 5.491], [9.866, 2.435, 11.679], [8.828, 3.955, 5.54], [6.67, 3.954, 8.889], [2.35, 8.626, 5.609], [1.227, 9.735, 5.944], [1.993, 6.739, 11.976], [8.576, 4.843, 12.563], [7.623, 1.512, 6.049], [4.274, 8.394, 9.85], [9.323, 7.994, 6.263], [3.455, 4.546, 9.038], [2.025, 3.406, 5.228], [4.542, 7.228, 8.774], [2.175, 1.933, 7.279], [2.916, 9.317, 10.067], [9.274, 8.845, 12.514], [0.628, 1.468, 9.54], [0.559, 0.183, 11.909], [5.944, 7.46, 7.955], [6.15, 8.318, 6.575], [3.017, 9.654, 11.625], [3.347, 7.336, 16.455], [0.071, 8.046, 9.265], [2.928, 0.214, 9.216], [8.635, 5.38, 7.691], [1.447, 2.0, 5.822], [1.0, 8.683, 13.779], [5.841, 2.021, 10.899], [8.27, 5.392, 14.12], [9.584, 4.02, 11.551], [0.735, 1.619, 11.196], [1.71, 0.561, 5.101], [4.207, 3.17, 9.372], [9.897, 0.239, 14.259], [3.375, 7.465, 6.059], [9.518, 6.581, 5.481], [10.443, 9.78, 13.076], [7.717, 8.217, 6.155], [4.505, 5.75, 9.36], [3.365, 7.484, 7.684], [2.111, 4.739, 6.204], [2.093, 5.151, 11.578], [8.258, 4.146, 8.666], [6.875, 0.624, 7.216], [3.033, 4.495, 7.5], [9.944, 7.774, 7.769], [0.371, 8.77, 17.843], [0.515, 4.733, 11.932], [5.924, 9.937, 6.668], [8.842, 2.826, 7.914], [9.814, 9.452, 9.712], [4.935, 7.755, 5.604], [0.576, 4.932, 6.703], [10.242, 9.147, 5.575], [10.075, 6.9, 10.228], [8.373, 9.975, 9.531], [5.746, 2.632, 9.4], [5.98, 1.523, 8.208], [7.269, 9.998, 10.584], [8.618, -0.101, 15.188], [9.002, 4.28, 10.084], [1.959, 6.607, 16.079], [1.67, 0.915, 8.431], [10.326, 1.927, 5.944], [8.086, 10.448, 8.061], [2.104, 2.304, 11.554], [2.183, 4.831, 9.983], [7.262, 5.909, 17.797], [8.952, 9.21, 16.25], [1.863, 4.316, 23.58], [1.889, 10.014, 18.373], [8.868, 5.761, 22.05], [1.938, 0.766, 19.961], [3.172, 1.941, 14.421], [10.601, 7.374, 19.442], [7.38, 9.82, 14.32], [3.176, 8.819, 17.149], [7.111, 1.925, 21.574], [9.123, 10.133, 18.154], [1.856, 1.872, 23.518], [1.837, 3.29, 19.678], [3.612, 3.168, 23.157], [1.835, 6.055, 19.769], [7.113, 3.175, 23.161], [10.441, 3.558, 17.869], [5.366, 9.567, 23.577], [3.573, 2.217, 19.492], [10.61, 7.168, 21.559], [6.173, 8.17, 14.805], [8.768, 3.294, 19.796], [8.934, 8.597, 19.385], [3.922, 2.188, 16.136], [8.795, 4.672, 18.319], [7.116, 9.895, 21.764], [8.869, 9.573, 23.575], [7.075, 2.019, 19.444], [3.616, 4.639, 21.765], [10.282, 6.188, 17.762], [6.924, 2.549, 15.494], [10.612, 9.894, 21.753], [5.362, 3.217, 19.516], [3.611, 1.918, 21.569], [8.987, 5.988, 19.925], [5.366, 0.51, 22.055], [10.616, 8.422, 23.143], [1.864, 0.506, 22.042], [10.605, 1.922, 21.563], [8.066, 4.145, 15.095], [3.445, 0.835, 17.826], [1.983, 8.559, 19.722], [8.864, 1.88, 23.526], [5.366, 5.758, 22.053], [9.632, 6.233, 14.424], [3.617, 8.42, 23.147], [7.126, 7.173, 21.568], [3.62, 7.166, 21.564], [3.618, 9.891, 21.756], [5.36, 4.319, 23.585], [4.233, 7.432, 15.105], [5.25, 3.649, 15.866], [1.865, 7.125, 23.512], [5.256, 0.773, 19.824], [3.648, 7.313, 19.55], [10.597, 2.262, 19.479], [8.876, 7.129, 23.525], [7.115, 4.646, 21.771], [7.179, 0.235, 18.297], [8.864, 0.514, 22.048], [1.865, 5.753, 22.046], [5.314, 10.153, 17.854], [5.359, 1.876, 23.53], [6.086, 8.697, 16.711], [5.371, 7.126, 23.523], [8.865, 4.323, 23.582], [10.615, 4.64, 21.761], [5.234, 6.03, 19.921], [7.121, 8.423, 23.153], [10.611, 3.169, 23.153], [1.867, 9.567, 23.568], [6.245, 1.983, 13.729], [5.456, 4.661, 17.889], [3.401, 3.438, 17.681], [8.35, 1.21, 16.053], [3.124, 8.204, 13.13], [10.792, 0.797, 18.005], [5.205, 9.003, 13.281], [7.077, 6.505, 14.188], [1.706, 4.798, 17.964], [3.337, 4.622, 12.419], [8.982, 0.814, 19.886], [10.284, 6.97, 12.326], [6.4, 0.186, 12.457], [7.012, 7.449, 19.332], [3.992, 2.613, 12.514], [3.88, 6.357, 17.67], [10.512, 7.549, 15.939], [5.531, 1.06, 16.332], [5.054, 8.652, 19.24], [7.296, 3.196, 17.725]]}, "notes_on_the_results": {"known_limit": "Where our DFT code holds a lanthanide's 4f shell in the core, it uses pslibrary's PAW files with an added f projector. That projector was set by agreement with VASP, so a repeat in VASP isn't wholly independent. "}, "run_times": ["melt and quench of 2 cells with the learned potential PET-MAD, 64 runs (164 atoms): 2,118 to 5,476 s each on 4 vCPUs (AMD EPYC, Intel Xeon).", "r²SCAN relaxation in VASP, 128 runs (164 atoms): 1,031 to 5,583 s each on 16 vCPUs (AMD EPYC, Intel Xeon).", "HSE06 single point in VASP, 4 runs (164 atoms): 1,487 to 2,239 s each on 16 vCPUs (AMD EPYC)."]}